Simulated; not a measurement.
{"formula": "BaPa2N4", "space_group": "Fd-3m", "property": "spin–orbit splittings at the band edges", "method": {"name": "r²SCAN with spin–orbit coupling", "program": "dft", "known_error": "In our tests on 11 semiconductors with no atom heavier than tellurium, r²SCAN's split-off energies were typically 5% under the measured ones (in Carrier and Wei, arXiv:cond-mat/0403409), while its gaps are usually too narrow, and its spin splittings have had only one test against measurement (Sakano et al., arXiv:1205.3005)."}, "notes": ["The bands, and so the gap, were made self-consistent with spin–orbit coupling, with no atom moved.", "The crystal has an inversion, which with time reversal keeps every level twofold, so no band's spins are split.", "The remaining notes are on the crystal's structure and ground state.", "Few compounds of Pa have been made, so a missing competing phase is likelier than usual.", "The gap in r²SCAN is typically 20 to 30% too narrow, by our tests.", "With spin–orbit coupling a gap in r²SCAN is usually too narrow, so it needn't be nearer the real one than the gap without."], "values": {"r²SCAN_gap_without_the_coupling_eV": 2.65, "r²SCAN_gap_with_the_coupling_eV": 2.32, "valence_top_at": "Γ", "conduction_bottom_at": "Γ", "valence_spin_splitting_meV": 0, "valence_spin_splitting_coefficient_α_eV_Å": 0, "conduction_spin_splitting_meV": 0, "conduction_spin_splitting_coefficient_α_eV_Å": 0}, "structure": {"origin_choice": 2, "cell": {"a": 10.177}, "sites": [["Ba", "8a", 0.125, 0.125, 0.125], ["Pa", "16d", 0.5, 0.5, 0.5], ["N", "32e", 0.276, 0.276, 0.276]], "relaxed_in": "r²SCAN", "starting_structure": "a calculated one from the Open Quantum Materials Database"}, "ground_state": {"method": "r²SCAN", "program": "dft", "energy_above_hull_meV_per_atom": 0, "magnetic_order": "none"}, "notes_on_the_results": {"notes": ["Without the coupling, the valence edge at Γ is a threefold level. With it, the second pair of levels there lies under 1 meV lower than the first, and the third 267 meV lower. The closest fit to one threefold level has a split-off energy of 267 meV. That doesn't count as a value, since without the coupling another level lies only 190 meV beyond it, and may be among those pairs.", "Without the coupling, the conduction edge isn't a threefold level that lies clear of the other bands, so it gets no split-off energy."]}, "run_times": {"this_property": ["r²SCAN+SOC single point with band energies (14 atoms, 4×4×4 k-mesh, with a search for the band edges over many further k-points): 17 s on 16 vCPUs (Intel Xeon)."]}}